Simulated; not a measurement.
{"formula": "Y3Sc2Ga3O12", "space_group": "Ia-3d", "property": "lattice thermal conductivity", "of": {"temperature_K": 600}, "method": {"name": "the phonons' Boltzmann equation with three-phonon, four-phonon and isotope scattering, and wave-like tunnelling between branches, on forces from r²SCAN", "program": "The DFT code, phono3py 4.13 and FourPhonon 1.3, with our own scripts for the force constants and the isotopes' scattering", "known_error": "In our test of r²SCAN near 300 K on 7 crystals with such strongly damped phonons, it was typically a factor of 1.4 from the measured value, and mostly too low. Our tests used an earlier version of our scripts."}, "notes": ["The crystal is taken as perfectly ordered, and any mixing of its elements on one kind of site, as in a solid solution, would usually lower the conductivity, and greatly if their masses differ widely.", "The conductivity is a mean over directions, for the perfect lattice as it is at 0 K, whether or not that survives to this temperature.", "The force constants were fitted to the forces in 18 randomly displaced supercells, with Born charges found by perturbation theory with r²SCAN.", "The strongest bonds set the cubic forces' share, which says little of a loosely held atom.", "The carriers' medians are weighted by the heat that each mode carries, and that of the free path needn't be the product of the other two. These medians follow whichever modes still carry the heat, so more scattering can raise them.", "Branches are counted from the lowest at each wavevector.", "The phonons' mesh has 125 wavevectors, and a listed mode's share of the heat is that of all its equivalent wavevectors together. The modes nearest Γ also stand for the longer waves that the mesh misses, so their shares, and those of the lowest frequencies, depend on the mesh.", "Tunnelling between branches is in the conductivity, and is left out of the shares of the heat and of the medians.", "Wavevectors q are in the reciprocal axes of the conventional cell.", "The remaining notes are on the crystal's structure and ground state.", "The gap in r²SCAN is typically 20 to 30% too narrow, by our tests."], "caution": "Some of these results are doubtful; see the notes after them.", "structure": {"cell": {"a": 12.482}, "sites": [["Y", "24c", 0.125, 0, 0.25], ["Sc", "16a", 0, 0, 0], ["Ga", "24d", 0.375, 0, 0.25], ["O", "96h", 0.0282, 0.0586, 0.6546]], "relaxed_in": "r²SCAN", "starting_structure": "a calculated one from the Materials Project"}, "values": {"conductivity_W_per_m_K": 3.2, "isotopically_pure_conductivity_W_per_m_K": 3.2, "conductivity_in_100_nm_grains_W_per_m_K": 2.6, "frequency_below_which_heat_is_carried_in_100_nm_grains_cm-1": {"50%": 61, "90%": 197}, "percent_of_heat_by_the_lowest_three_branches_in_100_nm_grains": 69, "lattice_thermal_diffusivity_mm2_per_s": 1.0, "isochoric_heat_capacity_MJ_per_m3_K": 3.16, "heat_carriers": {"median_free_path_nm": 32, "median_speed_km_per_s": 3.7, "median_lifetime_ps": 8.2, "percent_of_heat_capacity_that_carries_half_the_heat": 0.28}, "frequency_below_which_heat_is_carried_cm-1": {"50%": 53, "90%": 154}, "percent_of_heat_by_frequency_cm-1": {"0 to 50": 26, "50 to 75": 42, "75 to 100": 15, "100 to 125": 5, "125 to 150": 2, "150 to 175": 2, "175 to 200": 2, "200 to 225": 2, "225 to 250": 0, "over 250": 5}, "percent_of_heat_by_branch": {"1": 27, "2": 22, "3": 29, "4": 2, "5": 1, "6": 3, "7 to 240": 16}, "modes_that_carry_the_most_heat": [{"branch": 3, "at": "q = (1/5, 1/5, 0)", "equivalent_wavevectors": 12, "frequency_cm-1": 54, "speed_km_per_s": 7.1, "lifetime_ps": 11, "percent_of_heat": 19.1}, {"branch": 1, "at": "q = (1/5, 1/5, 0)", "equivalent_wavevectors": 12, "frequency_cm-1": 30, "speed_km_per_s": 3.9, "lifetime_ps": 25, "percent_of_heat": 12.5}, {"branch": 2, "at": "q = (1/5, 1/5, 0)", "equivalent_wavevectors": 12, "frequency_cm-1": 30, "speed_km_per_s": 3.9, "lifetime_ps": 16, "percent_of_heat": 8.3}, {"branch": 1, "at": "q = (2/5, 1/5, 1/5)", "equivalent_wavevectors": 24, "frequency_cm-1": 51, "speed_km_per_s": 3.7, "lifetime_ps": 8.8, "percent_of_heat": 6.0}, {"branch": 2, "at": "q = (2/5, 1/5, 1/5)", "equivalent_wavevectors": 24, "frequency_cm-1": 51, "speed_km_per_s": 3.7, "lifetime_ps": 7.7, "percent_of_heat": 5.4}, {"branch": 3, "at": "q = (2/5, 1/5, 1/5)", "equivalent_wavevectors": 24, "frequency_cm-1": 92, "speed_km_per_s": 5.0, "lifetime_ps": 3.5, "percent_of_heat": 4.4}, {"branch": 3, "at": "q = (2/5, 0, 0)", "equivalent_wavevectors": 6, "frequency_cm-1": 76, "speed_km_per_s": 6.6, "lifetime_ps": 5.9, "percent_of_heat": 3.6}, {"branch": 2, "at": "q = (2/5, 0, 0)", "equivalent_wavevectors": 6, "frequency_cm-1": 41, "speed_km_per_s": 3.6, "lifetime_ps": 14, "percent_of_heat": 2.5}], "heat_capacity_weighted_anharmonic_linewidth_percent_of_frequency": 4.1, "cubic_forces_at_classical_thermal_displacements_percent_of_harmonic": 21, "four_phonon_percent_of_heat_carrying_phonons_scattering": 7, "tunnelling_percent_of_conductivity": 33}, "ground_state": {"method": "r²SCAN", "program": "dft", "energy_above_hull_meV_per_atom": 0, "magnetic_order": "none"}, "notes_on_the_results": {"notes": ["The isotopes' scattering is by Tamura's formula, with each atom's density of modes from our own sum over 4,166 wavevectors, in place of phono3py's widths.", "The conductivity may not be converged, since the mesh of phonons has only 125 wavevectors.", "The conductivity would be 6% higher without four-phonon scattering, and unchanged in the relaxation-time approximation.", "Our own correction for the longest sound waves, which phono3py's mesh samples poorly, gives 14% of the conductivity.", "The grains' walls are taken to scatter every phonon. The conductivity in grains includes 1.1 W/(m K) of tunnelling, which was calculated again with the walls' scattering added to the modes' widths.", "Tunnelling isn't calculated again for the mean values without four-phonon scattering and with one isotope of each element, but is held at 1.1 W/(m K).", "By the fitted force constants, the lowest optical mode at Γ is 101 cm⁻¹, with 60% of its kinetic energy on Y, 19% on Sc and 11% on O; and the lowest mode of the waves that double the cell, at N, is 70 cm⁻¹, moving the atoms mostly across the wavevector, with 35% of its kinetic energy on Y, 30% on Ga, 22% on O and 13% on Sc. A mode can be low because its atoms are heavy, so these shares needn't show which atom is held most loosely.", "At 600 K its phonons are strongly damped. Heat then also shifts their frequencies, which is left out, and can change the value by a third or more.", "A separate calculation of its harmonic spectrum, by frozen waves, found no imaginary mode at its own wavevectors."]}, "run_times": {"this_property": ["Drawing of randomly displaced supercells: 6 s on 4 vCPUs (AMD EPYC).", "r²SCAN single point, 11 runs: from 85 s to 4.6 min (both of those: 320 atoms, 1 k-point) on 4 vCPUs, summing to 27 min.", "r²SCAN single point, 6 runs: from 3 s (320 atoms, 1 k-point) to 5 s (400 atoms, 2 k-points) on one H100 GPU, summing to 27 s.", "r²SCAN single point, 5 runs (2 k-points): from 24 s (240 atoms) to 2.1 min (400 atoms) on 16 vCPUs (AMD EPYC), summing to 6.2 min.", "r²SCAN DFPT permittivity and Born charges with their ground state (80 atoms, 3×3×3 k-mesh, further k-points of its own for the field's response): 56 s on 16 vCPUs (AMD EPYC).", "phono3py and FourPhonon, phonon Boltzmann transport with three-phonon scattering and randomly sampled four-phonon processes, after a fit of force constants to given forces (80 atoms, 125 three-phonon q-points): 9.2 min on 60 vCPUs (AMD EPYC).", "Together these used 13 vCPU-hours and 27 s of an H100."]}}